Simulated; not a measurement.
{"formula": "SrBiO3", "space_group": "P2_1/c", "property": "dielectric response", "method": {"name": "r²SCAN perturbation theory, at 0 K", "program": "dft", "known_error": "In our tests of r²SCAN on salts of Pb or Bi, without spin–orbit coupling, the static permittivity was typically 17% from the measured one and up to 68% (12 crystals), and no electronic permittivity under 10 was compared with a measurement."}, "notes": ["The indices and the reflectance, at normal incidence, hold well below the gap and above the vibrations, and the polarisability is by Clausius and Mossotti's relation. A single permittivity is a mean over directions, and the single index and the reflectance follow from the mean electronic permittivity. The principal indices are listed lowest first, and the birefringence is their spread.", "Tensors have x along a and y in the plane of a and b, and a Born tensor is that of the atom at its site's listed position, with a row for each direction of the field. An element's sites are numbered in the structure's order.", "The listed frequencies are harmonic, at Γ and transverse, with each degenerate set given once. Stability away from Γ wasn't calculated.", "The remaining notes are on the crystal's structure and ground state.", "With spin–orbit coupling a gap in r²SCAN is usually too narrow, so it needn't be nearer the real one than the gap without."], "caution": "Some of these results are doubtful; see the notes after them.", "structure": {"cell": {"a": 5.948, "b": 6.128, "c": 10.362, "beta": 124.94}, "sites": [["Sr", "4e", 0.2365, 0.0502, 0.7507], ["Bi", "2a", 0, 0, 0], ["Bi", "2d", 0.5, 0, 0.5], ["O", "4e", 0.1298, 0.2154, 0.4413], ["O", "4e", 0.2344, 0.6932, 0.4476], ["O", "4e", 0.3419, 0.0417, 0.2376]], "relaxed_in": "r²SCAN", "starting_structure": "a measured one from the Crystallography Open Database"}, "values": {"static_permittivity": 30.5, "electronic_permittivity": 7.0, "ionic_permittivity": 23.5, "refractive_index": 2.65, "principal_refractive_indices": [2.605, 2.649, 2.681], "birefringence": 0.076, "reflectance_below_the_gap": 0.204, "electronic_polarisability_Å3_per_formula_unit": 12.3, "static_permittivity_tensor": [[26.4, 0, 0.3], [0, 28.1, 0], [0.3, 0, 37.1]], "electronic_permittivity_tensor": [[7.02, 0, 0.01], [0, 7.19, 0], [0.01, 0, 6.79]], "born_charges_e": [{"site": "Sr", "mean": 2.48, "tensor": [[2.53, 0.12, -0.05], [0.24, 2.51, 0.09], [0.05, 0.04, 2.4]]}, {"site": "Bi1", "mean": 5.73, "tensor": [[5.68, 0.69, -1.23], [-0.77, 5.86, 0.04], [1.01, 0.55, 5.65]]}, {"site": "Bi2", "mean": 4.9, "tensor": [[4.8, 0.31, 0.56], [-0.24, 5.02, -0.29], [-0.48, -0.29, 4.88]]}, {"site": "O1", "mean": -2.62, "tensor": [[-2.68, 1.2, 0.35], [1.15, -3.37, -0.23], [0.07, -0.35, -1.8]]}, {"site": "O2", "mean": -2.59, "tensor": [[-3.16, -1.19, 0.31], [-1.29, -2.88, 0.05], [0.01, 0.15, -1.72]]}, {"site": "O3", "mean": -2.59, "tensor": [[-1.93, 0.04, -0.27], [0.23, -1.7, -0.02], [-0.39, -0.19, -4.14]]}], "infrared_active_frequencies_cm-1": [60, 68, 74, 75, 89, 104, 107, 108, 126, 131, 132, 140, 151, 167, 177, 182, 207, 213, 218, 249, 256, 262, 282, 292, 308, 319, 363, 409, 415, 431, 432, 435, 440], "permittivity_that_each_adds": [0.67, 0.23, 0.01, 2.78, 0.04, 0.04, 0.27, 1.47, 0.09, 3.43, 0.28, 3.37, 1.38, 0.34, 0.17, 0.09, 0.45, 0.47, 0.35, 2.22, 0.01, 0.43, 1.0, 0.88, 0.11, 0.44, 0.03, 0.32, 0.61, 0.5, 0.49, 0.47, 0.08], "other_optical_frequencies_cm-1": [102, 104, 105, 117, 121, 144, 154, 180, 190, 202, 251, 254, 300, 310, 350, 353, 356, 388, 469, 478, 479, 526, 545, 559], "highest_polar_longitudinal_frequency_cm-1": 540}, "ground_state": {"method": "r²SCAN", "program": "dft", "energy_above_hull_meV_per_atom": 0, "magnetic_order": "none"}, "notes_on_the_results": {"notes": ["Of the 23.5 that the ions add to the mean permittivity, 3.43 comes from the vibration at 131 cm⁻¹ (kinetic energy 72% Bi and 22% O), 3.37 from that at 140 cm⁻¹ (53% Bi, 31% O and 16% Sr) and 2.78 from that at 75 cm⁻¹ (47% Bi, 29% O and 23% Sr). The lowest vibration that adds 0.1 or more is at 60 cm⁻¹ (47% Bi, 31% Sr and 22% O), and adds 0.67. The polar vibrations' mean frequency, weighted by what each adds and taken over inverse squares, is 126 cm⁻¹.", "The lowest optical vibration's kinetic energy is 47% Bi, 31% Sr and 22% O, and the highest one's 99% O.", "With so narrow a gap the electronic permittivity can be far off.", "The structure's symmetry forbids piezoelectricity.", "The remaining notes are on the crystal's structure and ground state.", "Learned potentials relaxed some other structures of this formula and put them higher, and DFT didn't calculate them, so one may still be lower.", "At its size, the gap in r²SCAN is typically 20 to 40% too narrow, by our tests, and can be under half the real one."]}, "run_times": {"this_property": ["r²SCAN DFPT Γ-point phonons, permittivity and Born charges with their ground state (20 atoms, 72 k-points, 800-point k-mesh for the field's response in a reduced basis): 35 min on 16 vCPUs (AMD EPYC)."]}}